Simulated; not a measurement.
{"material": "amorphous Ta₀.₆Ti₀.₄O₂.₃ on monolayer MoTe₂", "family": "amorphous insulators on monolayer channels", "design": {"channel": "MoTe2", "host": "Ta", "guest": "Ti", "share": 0.4, "nitrogen": 0}, "what": "one periodic stack of amorphous Ta₀.₆Ti₀.₄O₂.₃ and monolayer MoTe₂, with two interfaces", "formula": "Mo12Ta24Ti16H8O96Te24", "method": "A stack is periodic, with one perfect trigonal prismatic sheet of 12 formula units between the two faces of a film of the insulator. The film was melted and quenched alone by the learned potential PET-MAD, with every mass set to 25 u, and four hydrogens on each face, which extra anions balance (two H₂O in an oxide). Restraints kept it within 21 Å, the anions apart, and each hydrogen on an anion near its face. That potential, with D3's dispersion, laid the sheet on the film and set the stack's height. Then r²SCAN+rVV10 relaxed its atoms for up to about eight steps at Γ, and r²SCAN at one other k-point lined up the sheet and the film's middle by the potentials at their atoms. The insulator's edges are medians over 6 cells of the glass alone, which PET-MAD quenched and r²SCAN relaxed. They are from PBE0 with 1/ε∞ of exact exchange, in one snapshot of PET-MAD's zero-point and 300 K vibrations. The sheet is cut from the 2H crystal, as r²SCAN+rVV10 relaxes that. Its edges are the free sheet's in HSE06, each moved as spin–orbit coupling moves r²SCAN's. The code is our DFT code, but for the crystal, the spin–orbit shifts and the glass's ε∞, which are VASP's.", "check_against_measurements": {"summary": "This method failed its check, against 20 barriers for holes by photoemission on MoS₂ and WS₂ of one or more layers. A change of insulator was 1.31 eV off (root mean square), where 0.5 was allowed and predicting no change gives 1.28. The values were 1.0 eV off, and the worst, one each of TiO₂ and ZnO, 2.5 eV. Three changes of channel on silica were 0.95 eV off, against 0.57. Six conduction edges by internal photoemission were from 0.4 eV too low to 1.4 eV too high. These figures are from before hydrogen was tethered to the anions in the melt. The channel's gap, which the barrier for electrons subtracts, is unchecked, as are the density, the permittivity and the bonds.", "properties": {}}, "caveats": ["The barriers rest on the dipoles of the film's faces, which the potential and the assumed amount of hydrogen set, and the standard errors leave that out. The potential feels no long-range field, and nothing keeps a film unpolarised. So a stack's barriers are for the film's middle, between faces whose own can differ by 2 eV. An insulator that is grown on a sheet may meet it quite differently, and its screening of the sheet's gap isn't included.", "A stack has a gap if r²SCAN gives it over 0.3 eV at its one k-point. The others are averaged in, and the mean is unsound if they are the majority.", "By our own rule, a cell is partly crystallised if its cations' strongest Bragg peak is over half a perfect crystal's. Glassy ones have 0.15 to 0.4 of it, and some lie between.", "The hybrid's gaps of these glasses can miss those of real films by about 2 eV either way. Silica's is 9.9 eV against a measured 8.9 (Afanas'ev and Stesmans, 2000).", "The quick quench leaves defects in some films, such as molecules of water, or silicon with under four anions."], "this_stack": {"electron_barrier_ev": -0.054, "hole_barrier_ev": 3.984, "r2scan_gap_at_one_k_point_ev": 0.542}, "mean_of_all_stacks": {"electron_barrier_ev": 0.236, "hole_barrier_ev": 3.693, "percent_with_a_gap": 93.75}, "partly_crystallised": false, "strongest_bragg_peak_of_the_cations": 0.17, "closest_pair_across_without_hydrogen": {"atoms": "Te–O", "angstrom": 2.84}, "hydrogens_on_no_anion": 0, "oxygens_with_two_or_more_hydrogens": 1, "quench_ps": 13.8, "structure_from_learned_potential": {"lattice_angstrom": [[12.271, 0.0, 0.0], [-6.135, 10.627, 0.0], [0.0, 0.0, 24.502]], "sites_fractional": [["Mo", 0.1568, 0.6548, 0.0784], ["Te", 0.821, 0.3206, 0.005], ["Te", 0.8232, 0.321, 0.1518], ["Mo", 0.323, 0.9889, 0.0791], ["Te", 0.9891, 0.6544, 0.0056], ["Te", 0.9913, 0.6545, 0.1526], ["Mo", 0.1569, 0.155, 0.0798], ["Te", 0.8214, 0.8202, 0.009], ["Te", 0.8265, 0.8225, 0.1527], ["Mo", 0.3228, 0.4872, 0.0786], ["Te", 0.9893, 0.1523, 0.0055], ["Te", 0.9897, 0.157, 0.1524], ["Mo", 0.4897, 0.8214, 0.0795], ["Te", 0.1567, 0.4876, 0.0049], ["Te", 0.1546, 0.4861, 0.1501], ["Mo", 0.4899, 0.3215, 0.0803], ["Te", 0.1566, 0.989, 0.0057], ["Te", 0.1571, 0.9884, 0.1531], ["Mo", 0.6552, 0.654, 0.0813], ["Te", 0.3236, 0.3201, 0.0064], ["Te", 0.3229, 0.3222, 0.1532], ["Mo", 0.8227, 0.9887, 0.0804], ["Te", 0.4909, 0.6549, 0.0064], ["Te", 0.4871, 0.6541, 0.1534], ["Mo", 0.6561, 0.1538, 0.0795], ["Te", 0.324, 0.8224, 0.0057], ["Te", 0.3222, 0.8209, 0.1521], ["Mo", 0.8227, 0.4878, 0.0794], ["Te", 0.49, 0.1556, 0.0062], ["Te", 0.4893, 0.1534, 0.1531], ["Mo", 0.9923, 0.8222, 0.0793], ["Te", 0.6556, 0.4887, 0.007], ["Te", 0.6573, 0.4884, 0.154], ["Mo", 0.988, 0.3201, 0.0775], ["Te", 0.6567, 0.9876, 0.0064], ["Te", 0.6549, 0.9864, 0.1537], ["O", 0.0194, 0.3196, 0.8237], ["Ta", 0.8042, 0.5349, 0.708], ["Ti", 0.9787, 0.2009, 0.2841], ["O", 0.1555, 0.4128, 0.5496], ["O", 0.122, 0.0769, 0.4727], ["Ta", 0.3268, 0.5221, 0.3771], ["Ta", 0.0447, 0.4512, 0.6858], ["O", 0.8091, 0.6331, 0.7667], ["Ta", 0.0026, 0.4296, 0.3368], ["O", 0.3159, 0.2844, 0.5179], ["O", 0.8645, 0.8401, 0.8862], ["O", 0.9219, 0.3068, 0.7227], ["O", 0.2851, 0.8474, 0.5903], ["O", 0.907, 0.0839, 0.8411], ["O", 0.1804, 0.9514, 0.3972], ["O", 0.7609, 0.0785, 0.4115], ["Ti", 0.7588, 0.1436, 0.3438], ["O", 0.5234, 0.014, 0.7886], ["O", 0.792, 0.5088, 0.4232], ["O", 0.1321, 0.9064, 0.7199], ["Ti", 0.3616, 0.2794, 0.4425], ["Ti", 0.49, 0.7638, 0.5826], ["O", 0.165, 0.0903, 0.7954], ["Ti", 0.7096, 0.0879, 0.5945], ["O", 0.3013, 0.8383, 0.3325], ["O", 0.4647, 0.9077, 0.4231], ["Ta", 0.3279, 0.6617, 0.7089], ["O", 0.3382, 0.3199, 0.7625], ["O", 0.0585, 0.6036, 0.331], ["O", 0.6313, 0.8657, 0.3544], ["O", 0.0957, 0.1464, 0.2832], ["O", 0.6888, 0.6623, 0.3587], ["O", 0.9362, 0.9503, 0.6614], ["O", 0.5758, 0.5357, 0.7257], ["O", 0.661, 0.7601, 0.7987], ["O", 0.0129, 0.0391, 0.3758], ["O", 0.3648, 0.1233, 0.463], ["Ta", 0.22, 0.874, 0.6624], ["Ta", 0.0146, 0.1481, 0.6496], ["Ta", 0.0645, 0.0102, 0.736], ["O", 0.445, 0.7575, 0.6522], ["O", 0.8627, 0.8045, 0.5624], ["O", 0.7035, 0.6555, 0.48], ["O", 0.357, 0.5207, 0.6886], ["O", 0.6646, 0.811, 0.5786], ["O", 0.8572, 0.8497, 0.4353], ["O", 0.6319, 0.8656, 0.4777], ["Ta", 0.8106, 0.9104, 0.8316], ["O", 0.5006, 0.0467, 0.5087], ["O", 0.7511, 0.209, 0.8035], ["O", 0.2285, 0.5451, 0.4523], ["O", 0.3635, 0.0345, 0.6505], ["O", 0.5434, 0.9653, 0.5988], ["O", 0.2382, 0.6281, 0.2505], ["O", 0.197, 0.7509, 0.432], ["O", 0.6511, 0.2008, 0.4389], ["O", 0.7263, 0.4325, 0.6336], ["Ta", 0.2611, 0.1927, 0.5798], ["O", 0.8091, 0.3225, 0.3561], ["Ti", 0.9846, 0.7577, 0.5598], ["O", 0.7105, 0.3787, 0.7439], ["O", 0.9598, 0.4294, 0.6149], ["Ti", 0.1978, 0.9878, 0.4739], ["O", 0.9553, 0.2352, 0.3522], ["Ti", 0.4073, 0.0006, 0.579], ["O", 0.4929, 0.2115, 0.5725], ["Ta", 0.4183, 0.4038, 0.7022], ["O", 0.7414, 0.9988, 0.7633], ["O", 0.7079, 0.3595, 0.5105], ["O", 0.3295, 0.3452, 0.6266], ["Ta", 0.4754, 0.8804, 0.3414], ["O", 0.1653, 0.4451, 0.3485], ["O", 0.099, 0.328, 0.6555], ["O", 0.8804, 0.0022, 0.5043], ["O", 0.159, 0.1233, 0.6752], ["O", 0.9026, 0.8925, 0.7726], ["Ta", 0.6255, 0.0167, 0.4631], ["O", 0.0832, 0.8325, 0.5029], ["Ta", 0.8042, 0.371, 0.4403], ["Ti", 0.9821, 0.0721, 0.4443], ["O", 0.321, 0.095, 0.8796], ["Ti", 0.3261, 0.1998, 0.8247], ["O", 0.9618, 0.7275, 0.3854], ["Ta", 0.7572, 0.8278, 0.5041], ["O", 0.05, 0.2503, 0.4558], ["O", 0.0629, 0.7921, 0.6241], ["Ti", 0.5827, 0.2599, 0.639], ["O", 0.5964, 0.1575, 0.6926], ["O", 0.9934, 0.3607, 0.2664], ["O", 0.4689, 0.7756, 0.2828], ["O", 0.3276, 0.3169, 0.8709], ["O", 0.2782, 0.206, 0.3755], ["O", 0.7971, 0.6748, 0.6662], ["O", 0.3946, 0.7649, 0.5202], ["O", 0.8477, 0.099, 0.6288], ["O", 0.2958, 0.098, 0.2818], ["O", 0.4088, 0.59, 0.5783], ["O", 0.4394, 0.5512, 0.3203], ["O", 0.1686, 0.535, 0.7408], ["O", 0.4884, 0.3042, 0.6772], ["O", 0.439, 0.7448, 0.7679], ["O", 0.3607, 0.4291, 0.4251], ["O", 0.6503, 0.9114, 0.8617], ["Ta", 0.8914, 0.1888, 0.7814], ["O", 0.1066, 0.8851, 0.3023], ["O", 0.2606, 0.7758, 0.7045], ["O", 0.2032, 0.567, 0.6397], ["O", 0.4801, 0.2163, 0.7975], ["Ta", 0.5806, 0.9012, 0.7935], ["O", 0.9136, 0.3753, 0.5084], ["Ti", 0.7943, 0.8133, 0.6366], ["Ta", 0.8307, 0.4193, 0.5728], ["Ti", 0.5357, 0.2165, 0.4918], ["O", 0.5247, 0.34, 0.4486], ["O", 0.5847, 0.0535, 0.3276], ["O", 0.6845, 0.795, 0.6895], ["Ta", 0.0814, 0.402, 0.4826], ["Ti", 0.2671, 0.4713, 0.6099], ["Ta", 0.6105, 0.2021, 0.7664], ["Ta", 0.133, 0.7815, 0.3661], ["Ta", 0.162, 0.0713, 0.3338], ["Ta", 0.5926, 0.7225, 0.3116], ["O", 0.9617, 0.5526, 0.7024], ["O", 0.9008, 0.5879, 0.5508], ["O", 0.2574, 0.0416, 0.5567], ["O", 0.8094, 0.0992, 0.2804], ["Ti", 0.3306, 0.734, 0.4537], ["Ta", 0.797, 0.6779, 0.4133], ["O", 0.7361, 0.0946, 0.5231], ["O", 0.6799, 0.7529, 0.2514], ["O", 0.3998, 0.698, 0.3899], ["O", 0.9875, 0.1334, 0.7313], ["O", 0.9857, 0.4373, 0.4195], ["O", 0.0942, 0.1545, 0.5793], ["O", 0.7178, 0.238, 0.6002], ["Ti", 0.7041, 0.6968, 0.7405], ["H", 0.1651, 0.9034, 0.2725], ["H", 0.326, 0.6847, 0.2614], ["H", 0.1886, 0.6495, 0.2739], ["H", 0.3732, 0.177, 0.2812], ["H", 0.9132, 0.7991, 0.8823], ["H", 0.3654, 0.0496, 0.8753], ["H", 0.0438, 0.2939, 0.8564], ["H", 0.3279, 0.3862, 0.8523]]}, "structure_after_r2scan": {"lattice_angstrom": [[12.271, 0.0, 0.0], [-6.135, 10.627, 0.0], [0.0, 0.0, 24.502]], "sites_fractional": [["Mo", 0.1419, 0.6358, 0.0793], ["Te", 0.8071, 0.3038, 0.0073], ["Te", 0.8085, 0.3045, 0.1532], ["Mo", 0.3097, 0.9738, 0.0801], ["Te", 0.9754, 0.637, 0.0061], ["Te", 0.978, 0.6376, 0.1539], ["Mo", 0.142, 0.1366, 0.0816], ["Te", 0.807, 0.8033, 0.0106], ["Te", 0.8146, 0.805, 0.1532], ["Mo", 0.3087, 0.4706, 0.0799], ["Te", 0.9751, 0.1359, 0.0077], ["Te", 0.9762, 0.1412, 0.1544], ["Mo", 0.4777, 0.8046, 0.0811], ["Te", 0.1428, 0.4698, 0.0056], ["Te", 0.1418, 0.4698, 0.1522], ["Mo", 0.4778, 0.3046, 0.0812], ["Te", 0.1433, 0.973, 0.0064], ["Te", 0.1435, 0.9703, 0.1543], ["Mo", 0.6406, 0.6353, 0.0824], ["Te", 0.3092, 0.3023, 0.008], ["Te", 0.3101, 0.3052, 0.1543], ["Mo", 0.8081, 0.9726, 0.0822], ["Te", 0.4771, 0.6378, 0.0075], ["Te", 0.4734, 0.6358, 0.1548], ["Mo", 0.6412, 0.1352, 0.0809], ["Te", 0.3111, 0.8058, 0.0075], ["Te", 0.3081, 0.8049, 0.1526], ["Mo", 0.8086, 0.4725, 0.0805], ["Te", 0.4776, 0.1389, 0.007], ["Te", 0.4761, 0.1371, 0.1546], ["Mo", 0.9805, 0.805, 0.0798], ["Te", 0.6418, 0.4719, 0.0075], ["Te", 0.6432, 0.4707, 0.1555], ["Mo", 0.9758, 0.3049, 0.0795], ["Te", 0.6431, 0.9705, 0.0075], ["Te", 0.6409, 0.9697, 0.1559], ["O", 0.0277, 0.3316, 0.8206], ["Ta", 0.8081, 0.5394, 0.7064], ["Ti", 0.978, 0.1973, 0.2822], ["O", 0.1596, 0.4206, 0.5482], ["O", 0.1188, 0.0737, 0.4752], ["Ta", 0.3284, 0.5228, 0.3763], ["Ta", 0.0499, 0.4603, 0.6846], ["O", 0.8089, 0.6333, 0.7661], ["Ta", 0.0068, 0.4286, 0.335], ["O", 0.3099, 0.2843, 0.5211], ["O", 0.8853, 0.859, 0.8862], ["O", 0.9259, 0.3119, 0.7192], ["O", 0.287, 0.8499, 0.5895], ["O", 0.9194, 0.095, 0.8385], ["O", 0.1828, 0.9549, 0.398], ["O", 0.7598, 0.0817, 0.4118], ["Ti", 0.7601, 0.1438, 0.3427], ["O", 0.5356, 0.0177, 0.7852], ["O", 0.7914, 0.5076, 0.4222], ["O", 0.1341, 0.9125, 0.7159], ["Ti", 0.3604, 0.2864, 0.4475], ["Ti", 0.4913, 0.7679, 0.5806], ["O", 0.1744, 0.0997, 0.7908], ["Ti", 0.711, 0.0962, 0.5938], ["O", 0.3013, 0.8406, 0.3317], ["O", 0.4651, 0.9083, 0.4219], ["Ta", 0.3341, 0.6675, 0.7085], ["O", 0.3458, 0.324, 0.7599], ["O", 0.0599, 0.6054, 0.3338], ["O", 0.6294, 0.8673, 0.3568], ["O", 0.0993, 0.1495, 0.2859], ["O", 0.6942, 0.6678, 0.3601], ["O", 0.94, 0.9591, 0.6608], ["O", 0.579, 0.5424, 0.7234], ["O", 0.6761, 0.7726, 0.7978], ["O", 0.0116, 0.0379, 0.3766], ["O", 0.3659, 0.1292, 0.4654], ["Ta", 0.2211, 0.8715, 0.6611], ["Ta", 0.012, 0.1558, 0.6481], ["Ta", 0.0715, 0.019, 0.7329], ["O", 0.4467, 0.7633, 0.6503], ["O", 0.8671, 0.8136, 0.5632], ["O", 0.7052, 0.6605, 0.4814], ["O", 0.3611, 0.5271, 0.6876], ["O", 0.6672, 0.8161, 0.5802], ["O", 0.8624, 0.8543, 0.4382], ["O", 0.6295, 0.8689, 0.4808], ["Ta", 0.8265, 0.9213, 0.8319], ["O", 0.4958, 0.0452, 0.5075], ["O", 0.7603, 0.2195, 0.8012], ["O", 0.2302, 0.5486, 0.4507], ["O", 0.3622, 0.0333, 0.6512], ["O", 0.546, 0.9741, 0.5988], ["O", 0.2366, 0.6063, 0.2612], ["O", 0.2001, 0.757, 0.4323], ["O", 0.6476, 0.2022, 0.4381], ["O", 0.736, 0.4472, 0.6306], ["Ta", 0.2485, 0.1898, 0.5837], ["O", 0.8106, 0.3229, 0.3556], ["Ti", 0.9864, 0.7626, 0.5591], ["O", 0.7123, 0.3792, 0.7373], ["O", 0.9725, 0.4517, 0.6128], ["Ti", 0.2018, 0.9911, 0.4728], ["O", 0.955, 0.2354, 0.3512], ["Ti", 0.4095, 0.0055, 0.5797], ["O", 0.5079, 0.2121, 0.5738], ["Ta", 0.4212, 0.4087, 0.6995], ["O", 0.7556, 0.0112, 0.7608], ["O", 0.7123, 0.3593, 0.51], ["O", 0.3278, 0.3524, 0.6253], ["Ta", 0.4766, 0.8829, 0.3389], ["O", 0.1644, 0.4371, 0.3501], ["O", 0.1001, 0.336, 0.6524], ["O", 0.8767, 0.0074, 0.5043], ["O", 0.1644, 0.1316, 0.6686], ["O", 0.9149, 0.9032, 0.7709], ["Ta", 0.6221, 0.0176, 0.462], ["O", 0.0922, 0.838, 0.505], ["Ta", 0.8062, 0.3714, 0.4385], ["Ti", 0.9832, 0.0715, 0.4444], ["O", 0.3201, 0.0961, 0.8755], ["Ti", 0.3337, 0.2055, 0.8234], ["O", 0.9654, 0.7306, 0.3895], ["Ta", 0.7588, 0.833, 0.5053], ["O", 0.0552, 0.2524, 0.4556], ["O", 0.0613, 0.7852, 0.6235], ["Ti", 0.5964, 0.2714, 0.6392], ["O", 0.5969, 0.1576, 0.6902], ["O", 0.9933, 0.3584, 0.2657], ["O", 0.4728, 0.7789, 0.2819], ["O", 0.3399, 0.3262, 0.8681], ["O", 0.2736, 0.2092, 0.3813], ["O", 0.8017, 0.6854, 0.6671], ["O", 0.3932, 0.7681, 0.5195], ["O", 0.8441, 0.0985, 0.6288], ["O", 0.3015, 0.1017, 0.2879], ["O", 0.4145, 0.596, 0.5768], ["O", 0.4429, 0.5532, 0.3206], ["O", 0.1732, 0.5392, 0.7398], ["O", 0.4929, 0.3129, 0.6724], ["O", 0.4491, 0.7491, 0.7661], ["O", 0.368, 0.4387, 0.4271], ["O", 0.6653, 0.9237, 0.859], ["Ta", 0.9001, 0.1988, 0.78], ["O", 0.1036, 0.8857, 0.3049], ["O", 0.2641, 0.7792, 0.7062], ["O", 0.2095, 0.5757, 0.6392], ["O", 0.4884, 0.2204, 0.7959], ["Ta", 0.5955, 0.9058, 0.7908], ["O", 0.9188, 0.3807, 0.5077], ["Ti", 0.7964, 0.8221, 0.637], ["Ta", 0.8395, 0.4301, 0.5702], ["Ti", 0.5389, 0.2204, 0.4923], ["O", 0.5247, 0.3458, 0.4543], ["O", 0.5856, 0.0565, 0.3265], ["O", 0.6875, 0.8041, 0.6903], ["Ta", 0.0839, 0.4042, 0.4806], ["Ti", 0.27, 0.4775, 0.6079], ["Ta", 0.6139, 0.2009, 0.7645], ["Ta", 0.1331, 0.7803, 0.3649], ["Ta", 0.1664, 0.076, 0.3362], ["Ta", 0.5959, 0.7261, 0.3125], ["O", 0.9671, 0.5602, 0.704], ["O", 0.9009, 0.5949, 0.5445], ["O", 0.2595, 0.0494, 0.56], ["O", 0.8087, 0.0927, 0.2813], ["Ti", 0.3312, 0.7358, 0.4521], ["Ta", 0.7995, 0.6805, 0.415], ["O", 0.733, 0.1032, 0.5225], ["O", 0.6892, 0.7638, 0.2547], ["O", 0.3964, 0.6988, 0.3873], ["O", 0.9997, 0.1456, 0.7296], ["O", 0.9865, 0.4342, 0.4184], ["O", 0.0831, 0.1562, 0.5772], ["O", 0.7347, 0.2526, 0.6027], ["Ti", 0.7086, 0.7006, 0.7392], ["H", 0.1479, 0.8982, 0.2706], ["H", 0.328, 0.6629, 0.2621], ["H", 0.2045, 0.6626, 0.2678], ["H", 0.3837, 0.1729, 0.2818], ["H", 0.8994, 0.7895, 0.8921], ["H", 0.3598, 0.0479, 0.8842], ["H", 0.0607, 0.3188, 0.8542], ["H", 0.345, 0.3984, 0.85]]}, "definitions": "The barrier for holes is the channel's valence edge less the insulator's, and that for electrons is the insulator's conduction edge less the channel's. By our own rule, the glass's valence edge passes over one filled level for every 20 anions, which in oxides usually puts it 0.2 to 0.7 eV under the highest, and with nitrogen can put it further. Its conduction edge passes over up to as many empty levels that are spread over fewer than ten atoms.", "run_times": ["r²SCAN and HSE06 on the channel in our DFT code, 2 runs (3 to 12 atoms): 17 to 235 s each on 16 vCPUs (AMD EPYC, Intel Xeon).", "melt, quench and vibrations of the glass with PET-MAD, 6 runs (99 atoms): 1,526 to 2,087 s each on 4 vCPUs (AMD EPYC).", "r²SCAN relaxation of the glass in our DFT code, 6 runs (99 atoms): 142 to 1,364 s each on 16 vCPUs (AMD EPYC, Intel Xeon).", "levels of the glass in our DFT code, once with HSE06 and twice with dielectric-dependent PBE0, 6 runs (99 atoms): 264 to 452 s each on 16 vCPUs (AMD EPYC, Intel Xeon).", "melt and quench of the film with PET-MAD, 16 runs (144 atoms): 1,067 to 2,737 s each on 4 vCPUs (AMD EPYC, Intel Xeon).", "relaxation of the sheet on the film with PET-MAD and D3, 16 runs (180 atoms): 475 to 878 s each on 4 vCPUs (AMD EPYC).", "r²SCAN+rVV10 relaxation of the stack in our DFT code, 16 runs (180 atoms): 129 to 225 s each on 16 vCPUs (AMD EPYC, Intel Xeon)."]}